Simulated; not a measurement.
{"formula": "NaPd6Si4", "space_group": "P-6m2", "property": "plasma frequency and Fermi velocity", "method": {"name": "r²SCAN", "program": "The DFT code and BoltzTraP2 26.3.1", "known_error": "In our tests on 28 metals, its plasma frequencies missed the measured ones by 13% in the median and were mostly too high, most of all in the magnets Fe and FeSn, at 1.7 and 2.6 times the measured."}, "notes": ["BoltzTraP2 interpolated the bands from 666 irreducible k-points. The sums over the Fermi surface are at 300 K, without spin–orbit coupling. The plasma frequency is Drude's, unscreened. All electrons are taken to have one mean free path λ, which isn't calculated. Correlations that make electrons heavier are left out."], "structure": {"cell": {"a": 7.175, "c": 3.729}, "sites": [["Na", "1a", 0, 0, 0], ["Pd", "3j", 0.5348, 0.4652, 0], ["Pd", "3k", 0.1991, 0.8009, 0.5], ["Si", "1c", "1/3", "2/3", 0], ["Si", "3k", 0.8104, 0.1896, 0.5]], "relaxed_in": "r²SCAN", "starting_structure": "a calculated one from the Alexandria database"}, "values": {"plasma_frequency_eV": 3.47, "rms_fermi_velocity_1e5_m_per_s": 5.01, "resistivity_times_mean_free_path_1e-16_ohm_m2": 22.5, "lowest_plasma_frequency_eV": 3.09, "highest_plasma_frequency_eV": 4.14, "resistivity_times_mean_free_path_along_best_axis_1e-16_ohm_m2": 16.1, "resistivity_times_mean_free_path_along_worst_axis_1e-16_ohm_m2": 28.0}, "ground_state": {"method": "r²SCAN", "program": "dft", "energy_above_hull_meV_per_atom": 23, "magnetic_order": "none"}, "notes_on_the_results": {"notes": ["The plasma frequency is 3.09 eV in the ab plane and 4.14 along c, with a root mean square of 3.47. On their own k-mesh, these sums have 0.28 states per eV and atom at the Fermi level.", "The resistivity times λ is 28.0 × 10⁻¹⁶ Ω m² in the ab plane and 16.1 along c, with a harmonic mean of 22.5."]}, "run_times": {"this_property": ["r²SCAN single point with band energies (11 atoms, 396 k-points, bands at 56 k-points): 36 s on 4 vCPUs (Intel Xeon).", "r²SCAN single point with band energies, 6 runs (11 atoms, 396 k-points): from 12 s (bands at 273 k-points) to 35 s (bands at 320 k-points) on 16 vCPUs (Intel Xeon), summing to 2.5 min.", "BoltzTraP2, band interpolation and Boltzmann transport, 4 runs (11 atoms, 5 bands): from 5 s (120 irreducible k-points) to 11 s (666 irreducible k-points) on 4 vCPUs (AMD EPYC), summing to 29 s.", "Together these used 45 vCPU-minutes."]}}